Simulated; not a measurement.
{"formula": "CaYCuAs2", "space_group": "P6_3mc", "property": "optical response and colour of a metal", "method": {"name": "r²SCAN", "program": "dft", "known_error": "In our tests on 21 metals, its reflectance near 633 nm missed the measured one by 4 percentage points in the median, but by 19 to 28 in copper, TiN and AuAl₂, and in an earlier test by 38 in VN."}, "notes": ["The spectrum is that of independent particles, without local fields or spin–orbit coupling. The free electrons' damping isn't calculated, but taken as 0.1 eV. The transitions between bands are smeared by 0.1 eV, and their lifetimes, which would smooth peaks and dips, are left out.", "A reflectance is a flat surface's at normal incidence, and the colour is that of its mirror reflection in daylight. They and ε are means over polarisations. The film is free-standing and has that mean ε, and the sunlight is AM1.5G. The sphere is far smaller than the wavelength, and a value for a range is a mean over photon energy.", "r²SCAN puts the filled d bands of Cu too high, so any transitions from them begin too low, in a true metal by some tenths of an eV."], "caution": "Some of these results are doubtful; see the notes after them.", "values": {"unscreened_plasma_energy_of_free_electrons_eV": null, "polarisation_of_plasmon_and_onset": "none, as they are those of the mean ε", "lowest_plasmon_eV": null, "interband_onset_eV": 1.28, "reflectance_percent": {"450 nm": 38, "550 nm": 53, "633 nm": 51, "650 nm": 51}, "permittivity_at_633_nm": {"ε1": 21, "ε2": 22}, "interband_ε2": {"0.5 eV": 0.0, "0.75 eV": 0.0, "1 eV": 0.02, "1.25 eV": 0.81, "1.5 eV": 2.7, "2 eV": 23, "3 eV": 8.6, "5 eV": 7.7}, "colour_CIELAB": {"L*": 77, "a*": -4, "b*": 15, "C*": 16}, "sunlight_absorbed_by_an_opaque_piece_percent": 58, "daylight_through_a_10_nm_film_percent": 21, "width_of_hyperbolic_range_eV": 0.0, "absorption_of_a_small_sphere_in_water_um2_per_um3": {"400 to 700 nm": 14, "700 to 1350 nm": 0.5}, "mean_interband_ε2_from_800_to_2500_nm": 0.63}, "structure": {"cell": {"a": 4.164, "c": 14.595}, "sites": [["Ca", "2b", "1/3", "2/3", 0], ["Y", "2b", "1/3", "2/3", 0.2782], ["Cu", "2a", 0, 0, 0.1464], ["As", "2a", 0, 0, 0.3829], ["As", "2b", "1/3", "2/3", 0.6425]], "relaxed_in": "r²SCAN", "starting_structure": "a calculated one, made by putting other elements into a structure from the Materials Project or the Crystallography Open Database and relaxing it with the learned potential PET-OMat"}, "ground_state": {"method": "r²SCAN", "program": "dft", "energy_above_hull_meV_per_atom": 25, "magnetic_order": "none"}, "notes_on_the_results": {"notes": ["In this method it is a semimetal, whose few free carriers depend on how the Fermi level is smeared. Their plasma energy comes out about 0.4 eV (0.5 across c and 0.3 along c), which is too rough to count as a value, and the plasmon gets none either.", "Up to 8 eV, the mean ε₂ of the transitions between bands has a local peak of 25 at 2.1 eV. It first reaches 1 at 1.28 eV.", "At 633 nm, depending on the polarisation, it reflects 52% across c and 50% along c, a contrast of 3 points by the unrounded values.", "The absorption of a small sphere of it in water has no strong, clear peak between 0.5 and 5 eV, but rises to 45 μm² per μm³ by 5 eV. The sphere's plasmon needs ε₁ near −3.5 and a small ε₂.", "From 6.78 eV to 7.17 eV, ε₁ is negative for one polarisation and positive for another, and that is the widest of several such stretches. But to count as hyperbolic it has to be larger in size than ε₂ in both, and no such range is 0.05 eV wide. Within that stretch it comes nearest at 6.92 eV, where ε is −2.0 + 7.2i across c and 0.23 + 5.7i along c.", "The remaining notes are on the crystal's structure and ground state.", "The ground state's bands, in r²SCAN, touch or overlap only slightly, and that functional can close a real gap."]}, "run_times": {"this_property": ["r²SCAN single point with independent-particle optics (10 atoms, 363 k-points, 153 bands, k·p interpolation between the k-points): 1.9 min on 4 vCPUs (AMD EPYC)."]}}